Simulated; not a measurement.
{"formula": "Zr3Ir2CuZnAl2", "space_group": "Amm2", "property": "relaxed structure and formation energy", "method": {"name": "r²SCAN", "program": "dft", "known_error": "On alloys and other crystals with few anions or none in our tests, it missed measured formation enthalpies by 0.05 eV per atom and volumes by 1.5% on average. Its competing phases and elements may have used any of our builds. Put on one zero, their energies agreed within 0.13 meV per atom in nine of ten, but about one magnetic run in fifty ended in another state."}, "notes": ["A learned potential took the relaxation's first steps, and DFT finished it. No distortion of lower symmetry was looked for, except any that an order of spins or orbitals brings, so the crystal may be unstable against one.", "The values with spin–orbit coupling rest on a further run, with no atom moved. All the others leave it out.", "The hull is built from a list of measured and predicted phases of these elements, in the same method. Most of those were relaxed by a learned potential and then loosely by DFT, which in a few left the potential's cell as it was.", "In our tests the cohesive energies of 22 transition metals missed by 0.4 eV per atom on average, and a compound carries its elements' errors in proportion.", "The states at the Fermi level are averaged over about 0.1 eV.", "A label such as Zr1 counts that element's sites, in the structure's order.", "Our list of phases has no other structure of this formula, so none was compared."], "structure": {"cell": {"a": 3.427, "b": 12.383, "c": 7.181}, "sites": [["Zr", "2a", 0, 0, 0], ["Zr", "4d", 0, 0.2, 0.382], ["Ir", "4e", 0.5, 0.1699, 0.0833], ["Cu", "2a", 0, 0, 0.5882], ["Zn", "2b", 0.5, 0, 0.3323], ["Al", "4e", 0.5, 0.1258, 0.7154]], "relaxed_in": "r²SCAN", "before_relaxation": {"source": "a calculated one from the Open Quantum Materials Database", "space_group": "Amm2", "cell": {"a": 3.465, "b": 12.449, "c": 7.198}, "sites": [["Zr", "2a", 0, 0, 0], ["Zr", "4d", 0, 0.1999, 0.3836], ["Ir", "4e", 0.5, 0.1699, 0.0845], ["Cu", "2a", 0, 0, 0.5909], ["Zn", "2b", 0.5, 0, 0.3329], ["Al", "4e", 0.5, 0.1268, 0.7172]]}}, "values": {"formation_energy_eV_per_atom": -0.766, "energy_above_hull_meV_per_atom": 27, "cohesive_energy_eV_per_atom": 5.64, "band_gap_eV": 0.0, "states_at_fermi_level_per_eV_per_atom": 0.43, "unenhanced_sommerfeld_coefficient_mJ_per_K2_per_mol_of_atoms": 1.0, "density_g_per_cm3": 9.17, "volume_Å3_per_atom": 16.93, "magnetic_order": "none", "formation_energy_with_spin_orbit_eV_per_atom": -0.765, "band_gap_with_spin_orbit_eV": 0.0, "states_at_fermi_level_with_spin_orbit_per_eV_per_atom": 0.42, "dimensions_of_bonding": 3, "is_polar": true, "nearest_neighbours_Å": {"Cu–Al": 2.49, "Cu–Zn": 2.51, "Ir–Al": 2.7, "Zr–Ir": 2.76}, "neighbours": {"Zr1": "4 Ir at 2.78 Å, 2 Zn at 2.94 Å, 1 Cu at 2.96 Å, 4 Al at 3.09 Å and 2 Zr at 3.43 Å", "Zr2": "4 Ir (2 at 2.76 and 2 at 2.77 Å), 1 Cu at 2.88 Å, 4 Al (2 at 3.00 and 2 at 3.08 Å), 2 Zn at 3.03 Å and 2 Zr at 3.43 Å", "Ir": "2 Al at 2.70 Å, 1 Zn at 2.76 Å and 6 Zr (2 at 2.76, 2 at 2.77 and 2 at 2.78 Å)", "Cu": "4 Al at 2.49 Å, 2 Zn at 2.51 Å and 3 Zr (2 at 2.88 and 1 at 2.96 Å)", "Zn": "2 Cu at 2.51 Å, 2 Ir at 2.76 Å and 6 Zr (2 at 2.94 and 4 at 3.03 Å)", "Al": "2 Cu at 2.49 Å, 2 Ir at 2.70 Å and 6 Zr (2 at 3.00, 2 at 3.08 and 2 at 3.09 Å)"}, "shortest_distances_of_other_pairs_Å": {"Al–Al": 3.12, "Zn–Al": 3.16, "Ir–Ir": 3.43, "Cu–Cu": 3.43, "Zn–Zn": 3.43}, "lowest_mixture_of_other_formulas": [{"formula": "Zr6Ir5Al7", "space_group": "P6_3/mcm", "share_of_atoms": 0.571, "formation_energy_eV_per_atom": -1.01, "structure_is_by_analogy": true}, {"formula": "ZrIrZn", "space_group": "Cmcm", "share_of_atoms": 0.146, "formation_energy_eV_per_atom": -0.81, "structure_is_from": "Alexandria"}, {"formula": "Zr3Cu2Zn4", "space_group": "P-6", "share_of_atoms": 0.14, "formation_energy_eV_per_atom": -0.321, "structure_is_from": "our own calculations"}, {"formula": "Zr14Cu51", "space_group": "P-6", "share_of_atoms": 0.083, "formation_energy_eV_per_atom": -0.176, "structure_is_from": "the Materials Project"}, {"formula": "Zr2IrCu", "space_group": "P2_1/m", "share_of_atoms": 0.059, "formation_energy_eV_per_atom": -0.639, "structure_is_from": "Alexandria"}], "energy_above_that_mixture_meV_per_atom": 27}, "notes_on_the_results": {"notes": ["The formation energy is relative to ω-Zr (lower in r²SCAN than its usual form), fcc Ir, fcc Cu, hcp Zn and fcc Al.", "No lower state came from starting with parallel or opposed spins. The first, coarse run had moments, which died in the relaxation."]}, "run_times": {"relaxation_and_ground_state": ["The learned potential PET-MAD, first guess at the structure, which DFT may not use (9 atoms): 13 s on 4 vCPUs (Intel Xeon).", "r²SCAN single point, 7 runs (9 atoms): from 11 s (224 k-points, light settings) to 31 s (600 k-points) on 4 vCPUs (AMD EPYC), summing to 2.4 min.", "r²SCAN single point, 5 runs (spin-polarised, light settings): from 16 s (9 atoms, 224 k-points) to 25 s (18 atoms, 112 k-points) on 16 vCPUs (AMD EPYC), summing to 96 s.", "r²SCAN relaxation, 3 runs (9 atoms): from 21 s (275 k-points, spin-polarised, 5 steps) to 32 s (600 k-points, 7 steps) on 16 vCPUs (AMD EPYC), summing to 75 s.", "r²SCAN single point with band energies (9 atoms, 288 k-points, bands at 228 k-points): 17 s on 16 vCPUs (AMD EPYC).", "r²SCAN single point with density of states (9 atoms, 144 k-points, 1,152-point k-mesh for the density of states): 7 s on 16 vCPUs (AMD EPYC).", "r²SCAN+SOC single point with density of states (9 atoms, 144 k-points, 1,152-point k-mesh for the density of states): 32 s on 16 vCPUs (AMD EPYC).", "Together these used 71 vCPU-minutes."]}}